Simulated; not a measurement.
{"formula": "Co2PdP", "space_group": "Cmcm", "property": "electric field gradients and quadrupole couplings", "method": {"name": "r²SCAN", "program": "dft", "known_error": "In our tests on 74 crystals, none a known magnet or with a U, 83 quadrupole couplings lay typically 10% from the measured ones, but small ones can be far off, and in four salts with nearly degenerate d orbitals Fe's Mössbauer splittings were mostly 1.6 to 3 times too large."}, "notes": ["The gradients are for atoms at rest. Vzz is the tensor's principal value of largest size. A coupling is the size of eQVzz/h, for the isotope's tabulated quadrupole moment Q (Stone, IAEA, INDC(NDS)-0833, 2021).", "The gradients are those of the magnetic state, whose order, uneven filling of the orbitals or slight distortion can give a site a gradient or an asymmetry that the structure's symmetry forbids. Where it makes a site's atoms differ, the largest is given. An NQR line leaves out the hyperfine field of that order, which would split it.", "The remaining notes are on the crystal's structure and ground state.", "r²SCAN puts the magnetic metals Cr, Fe and Co too low in energy beside many of their compounds, so one that has been made can seem unstable, most of all where that element is among its competing phases.", "r²SCAN can give a metal moments that are too large, or that the real one lacks, and can choose the wrong order."], "caution": "Some of these results are doubtful; see the notes after them.", "values": {"sites": {"Co": {"Vzz_1e21_V_per_m2": 2.7, "asymmetry": 0.3, "Vzz_axis": "at 88° to its shortest bond (to P)", "isotope": "59Co", "quadrupole_coupling_size_MHz": 27.4, "highest_NQR_line_MHz": 5.83}, "Pd": {"Vzz_1e21_V_per_m2": null}, "P": {"Vzz_1e21_V_per_m2": 2.38, "asymmetry": 0.98}}}, "structure": {"cell": {"a": 3.552, "b": 8.455, "c": 6.317}, "sites": [["Co", "8f", 0, 0.145, 0.0546], ["Pd", "4c", 0, 0.444, 0.25], ["P", "4c", 0, 0.7237, 0.25]], "relaxed_in": "r²SCAN", "starting_structure": "a guess, made by putting other elements into another crystal's structure, and relaxing or resizing it with learned potentials"}, "ground_state": {"method": "r²SCAN", "program": "dft", "energy_above_hull_meV_per_atom": 104, "magnetic_order": "ferromagnetic"}, "notes_on_the_results": {"notes": ["In 10²¹ V/m², Vzz comes out as +2.99 (asymmetry 0.11) at Pd. That isn't given as a value, since it's what is left of large parts that cancel, on which our codes have disagreed.", "By Löwdin's projections, Co's d orbitals hold 7.92 electrons, and dxy + dx²−y² − (dxz + dyz)/2 − dz² is +0.06, with z along the axis of Vzz. These counts move charge from anions to cations, so they compare only between sites with like neighbours, and to about 0.03 electron. A positive imbalance makes Vzz more positive, but uneven p orbitals, which aren't counted, often outweigh it.", "At P, a coarser mesh of k-points may change the gradient by up to a quarter, or by 0.04 × 10²¹ V/m² where it is small.", "Where the asymmetry is near 1, Vzz's sign and axis say little."]}, "run_times": {"this_property": ["r²SCAN single point with electric field gradients, 2 runs (8 atoms, spin-polarised): 65 s (1,920 k-points) and 2.2 min (4,320 k-points) on 16 vCPUs.", "r²SCAN single point (8 atoms, 1,152 k-points, spin-polarised): 41 s on 16 vCPUs (AMD EPYC).", "Together these used 64 vCPU-minutes."]}}